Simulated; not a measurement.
{"formula": "BaGeO3", "space_group": "P-62m", "property": "large polarons", "method": {"name": "r²SCAN, by Fröhlich's model and Feynman's solution of it, from the band masses, the Born charges and the vibrations at Γ", "program": "dft", "known_error": "In our tests on six simple semiconductors and halides, the electrons' coupling lay within 20% of the value that follows from measurements in five (listed by Devreese, arXiv:cond-mat/0004497) and was half of it in CuCl (whose measured phonon we took from memory), and holes, edges of d or f bands and compounds of Pb, Bi or Po weren't tested."}, "notes": ["Masses are in electron masses, at the polar phonons' energy from each band edge, and α is the Fröhlich coupling. The model leaves out short-range forces, which can trap a carrier whatever its α.", "The remaining notes are on the crystal's structure and ground state.", "The gap in r²SCAN is typically 20 to 30% too narrow, by our tests."], "caution": "The crystal's structure or ground state is in some doubt; see the notes after the results.", "values": {"electron_frohlich_coupling": 2.65, "electron_polaron_binding_meV": 121, "electron_polaron_mass_m_e": 0.73, "hole_frohlich_coupling": null, "hole_polaron_binding_meV": null, "hole_polaron_mass_m_e": null, "mean_longitudinal_polar_phonon_meV": 44}, "structure": {"cell": {"a": 7.327, "c": 5.81}, "sites": [["Ba", "3f", 0.3365, 0, 0], ["Ge", "3g", 0.7412, 0, 0.5], ["O", "3g", 0.229, 0, 0.5], ["O", "6i", 0.6428, 0, 0.2316]], "relaxed_in": "r²SCAN", "starting_structure": "a calculated one from the Alexandria database"}, "ground_state": {"method": "r²SCAN", "program": "dft", "energy_above_hull_meV_per_atom": 77, "magnetic_order": "none"}, "notes_on_the_results": {"notes": ["ε∞ is 3.01 and ε₀ is 8.93, and 1/ε∞ − 1/ε₀, as a mean over directions, is 0.220. The longitudinal polar modes that screen most lie between 18 and 106 meV. One mean stands for them only roughly.", "Electrons, at Γ: the conductivity mass is 0.42, and α uses ⟨√m⟩² = 0.42. Summed over the polar modes, α is 2.65, and with a mean phonon of 44 meV the length √(ħ/2mω) is 14.3 Å. The polaron is bound by 121 meV, and its mass is 0.73.", "Holes, at Γ: the conductivity mass is 2.0, and α uses ⟨√m⟩² = 3.1, over 2 bands. Summed over the polar modes, α is 7.22, and with a mean phonon of 44 meV the length √(ħ/2mω) is 5.2 Å. The polaron is bound by 373 meV, and its mass is 150. With the band's anisotropy, the coupling is taken to add to the polaron's mass as α = 9.24 would in a round band. The bands' mixing, which is left out, would make the polaron heavier. By direction and band, the masses run from about 1.1 to 16 or more, so one mass stands for them only roughly. The polaron's binding and mass are unsure, since so strongly coupled a carrier may well trap itself and hop, which a large polaron's model doesn't describe. None of these numbers for the holes counts as a value, since in r²SCAN another valley at K, or a flat stretch of the band, lies within 0.05 eV of their edge, and the model leaves that out.", "The remaining notes are on the crystal's structure and ground state.", "The crystal lies 77 meV per atom above another structure of this formula, one from OQMD in space group C2/c.", "Another structure of this formula, one from the Materials Project in space group P2_12_12_1, lies 62 meV per atom below the crystal."]}, "run_times": {"this_property": ["r²SCAN DFPT Γ-point phonons, permittivity and Born charges with their ground state (15 atoms, 4×4×4 k-mesh, further k-points of its own for the field's response): 54 s on 16 vCPUs (Intel Xeon).", "r²SCAN single point with band energies, 4 runs (15 atoms, 4×4×4 k-mesh): from 9 s (bands at 3 k-points) to 23 s (bands at 42 k-points) on 4 vCPUs (Intel Xeon), summing to 55 s.", "Together these used 18 vCPU-minutes."]}}